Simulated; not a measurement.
{"formula": "Y3RhO6", "space_group": "R-3", "property": "relaxed structure and formation energy", "method": {"name": "r²SCAN", "program": "dft", "known_error": "On oxides and halides in our tests, it missed measured formation enthalpies by 0.07 eV per atom and volumes by 1% on average. Its competing phases and elements may have used any of our builds. Put on one zero, their energies agreed within 0.13 meV per atom in nine of ten, but about one magnetic run in fifty ended in another state."}, "notes": ["A learned potential took the relaxation's first steps, and DFT finished it. No distortion of lower symmetry was looked for, except any that an order of spins or orbitals brings, so the crystal may be unstable against one.", "The hull is built from a list of measured and predicted phases of these elements, in the same method. Most of those were relaxed by a learned potential and then loosely by DFT, which in a few left the potential's cell as it was.", "In our tests the cohesive energies of 22 transition metals missed by 0.4 eV per atom on average, and a compound carries its elements' errors in proportion.", "A label such as Rh1 counts that element's sites, in the structure's order.", "The formation energy is relative to hcp Y (ferromagnetic in r²SCAN, unlike the real metal; the moments lower that metal by about 40 meV per Y atom), fcc Rh and O₂ molecules.", "Our list of phases has no other structure of this formula, so none was compared.", "In our tests on compounds of Rh, Ir, Pd, Pt or Au with oxygen or a halogen, the gap in r²SCAN was typically 30 to 50% narrower than HSE06's, which may itself be too wide."], "structure": {"cell": {"a": 9.46, "c": 10.572}, "sites": [["Y", "18f", 0.0439, 0.2668, 0.1982], ["Rh", "3a", 0, 0, 0], ["Rh", "3b", 0, 0, 0.5], ["O", "18f", 0.0291, 0.1885, 0.885], ["O", "18f", 0.0296, 0.207, 0.4025]], "relaxed_in": "r²SCAN", "before_relaxation": {"source": "a calculated one from the Alexandria database", "space_group": "R-3", "cell": {"a": 9.543, "c": 10.718}, "sites": [["Y", "18f", 0.0437, 0.2663, 0.1991], ["Rh", "3a", 0, 0, 0], ["Rh", "3b", 0, 0, 0.5], ["O", "18f", 0.0291, 0.1883, 0.8836], ["O", "18f", 0.0292, 0.2079, 0.403]]}}, "values": {"formation_energy_eV_per_atom": -3.125, "energy_above_hull_meV_per_atom": 32, "cohesive_energy_eV_per_atom": 6.61, "band_gap_eV": 2.29, "gap_is_direct": true, "least_direct_gap_eV": 2.29, "density_g_per_cm3": 5.66, "volume_Å3_per_atom": 13.66, "magnetic_order": "none", "dimensions_of_bonding": 3, "is_polar": false, "nearest_neighbours_Å": {"Rh–O": 2.06, "Y–O": 2.22}, "neighbours": {"Y": "6 O at 2.22 to 2.32 Å", "Rh1": "6 O at 2.06 Å [RhO₆ octahedron]", "Rh2": "6 O at 2.10 Å [RhO₆ octahedron, angles 82 to 98°]", "O1": "1 Rh at 2.06 Å and 3 Y (1 at 2.25, 1 at 2.27 and 1 at 2.28 Å)", "O2": "1 Rh at 2.10 Å and 3 Y (1 at 2.22, 1 at 2.29 and 1 at 2.32 Å)"}, "shortest_distances_of_other_pairs_Å": {"Y–Rh": 3.14, "Y–Y": 3.45}, "lowest_mixture_of_other_formulas": [{"formula": "Y2O3", "space_group": "Ia-3", "share_of_atoms": 0.5, "formation_energy_eV_per_atom": -3.871, "structure_is_from": "the Materials Project"}, {"formula": "YRhO3", "space_group": "Pnma", "share_of_atoms": 0.5, "formation_energy_eV_per_atom": -2.443, "structure_is_from": "the Materials Project"}], "energy_above_that_mixture_meV_per_atom": 32}, "notes_on_the_results": {"notes": ["Through its 6 O, Y shares edges with 4 Y and 2 Rh, and corners with 4 Y (Y–O–Y 118 to 127°) and 2 Rh. Through its 6 O, each Rh shares edges with 6 Y, and corners with 6 Y.", "The relaxed crystal is itself among the listed phases, one from Alexandria.", "No moments survive from a start with parallel spins.", "The band gap is direct, at the zone-boundary point k = (0.5, 0.5, 0). Here k is in the reciprocal axes of the conventional cell."]}, "run_times": {"relaxation_and_ground_state": ["The learned potential PET-MAD, first guess at the structure, which DFT may not use (20 atoms): 12 s on 4 vCPUs (AMD EPYC).", "r²SCAN single point (20 atoms, 54 k-points, spin-polarised): 16 s on 4 vCPUs (AMD EPYC).", "r²SCAN single point (20 atoms, 160 k-points): 7 s on 16 vCPUs (AMD EPYC).", "r²SCAN relaxation (20 atoms, 54 k-points, 5 steps): 7 s on 16 vCPUs (AMD EPYC).", "r²SCAN single point with band energies, 3 runs (20 atoms, 54 k-points): from 6 s (bands at 30 k-points) to 8 s (bands at 57 k-points) on 16 vCPUs (AMD EPYC), summing to 22 s.", "Together these used 11 vCPU-minutes."]}}